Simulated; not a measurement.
{"formula": "Ba5Sb3F", "space_group": "I4/mcm", "property": "barrier to an ion's migration", "of": {"ion": "Ba", "charge": 2, "mechanism": "interstitial", "path": "the easiest"}, "method": {"name": "HSE06 in a supercell, on paths from nudged elastic bands in the learned potential PET-MAD", "program": "The DFT code, with UPET 0.3.1 and ASE 3.30 for the paths", "known_error": "In our tests on 21 barriers of charged defects in insulators, nearly all of them vacancies, HSE06 missed the measured one by 0.16 eV on average and was too low in 17, where r²SCAN missed by 0.13 eV."}, "notes": ["The barrier is the least energy, above the lowest form of one isolated interstitial, at which the hops that were found join into an endless path. The energy to make the interstitial, its binding to other defects, and zero-point motion are left out.", "The potential's own figures and the hops' lengths come from structures that the learned potential PET-MAD relaxed and DFT didn't. The potential was trained on r²SCAN, and has no notion of charge.", "HSE06 samples the supercell's whole zone with a mesh of 2 k-points.", "DFT starts each form from the potential's structure, and can relax it into another, so two forms with one energy in DFT may have become the same.", "Within one search, any second potential only recalculates the energies, with no atom moved, and its figures aren't given here.", "An element's sites are numbered in the order in which the structure lists them.", "The search follows a limited number of forms and hops, and can miss a lower path.", "Fixed settings of the search for hops, unless a run says otherwise: BFGS relaxes the defect's forms to 0.015 eV/Å or for 150 steps, whichever comes first. Each hop is first relaxed halfway along, in up to 5 of the roomiest ways past the atoms in between. Only hops that may bear on a barrier, and a few more, get a band, by one of those ways. Another way gets one only if its middle lies below that band's top, so a lower way can be missed. A band starts with 5 to 9 images between its ends, and has springs of 1 eV/Å² and the improved tangent. FIRE moves it to 0.3 eV/Å or for 25 steps, and then, with its top image climbing and looser limits for the others, to 0.04 eV/Å or for 80 steps. A band that passes a resting place is split there. A top image that hasn't settled is then moved on its own, by BFGS. A hop is given up if its ends relax to other places, if over 0.12 eV/Å is left on its top image, or if an atom jumps over 2.2 Å between images. In a larger cell BFGS relaxes each form and saddle to 0.01 eV/Å or for 110 steps, with a saddle kept from moving along its unstable mode, or along its band if none is found. It counts as lost there if its fastest atom's distance to one of its 4 nearest neighbours changes by over 0.3 Å. Any band still running 120 minutes into the search is stopped, and so is any relaxation at 180 minutes.", "Fixed settings of the denser bands in PET-MAD: up to 12 hops that still have no saddle, and may decide the easiest path or the barrier that was asked for, get such bands from two starts, and keep the lower. Those have 7 to 35 images between their ends, whatever number the run has set, and springs of 5 eV/Å². FIRE moves them whole for up to 250 steps, and only then do their top images climb, by BFGS. They are given up 220 minutes into the search, and in this potential the search's other two limits on time are 180 minutes longer than usual.", "Fixed settings of DFT's correction of a hop: it takes up to 10 quasi-Newton steps, which start from the potential's force constants and move no atom over 0.2 Å. They end once the next is predicted to change the energy by under 0.02 eV, or 0.06 after the last that is allowed, and that change is added. A saddle whose first forces reach 0.15 eV/Å (rms) is also tested by a step off it, if any step is left. HSE06 takes its own such steps after the semilocal functional's, from that one's geometry and force constants wherever it has settled the cell.", "The values leave out spin–orbit coupling.", "The remaining notes are on the crystal's structure and ground state.", "Without spin–orbit coupling, a narrow gap in r²SCAN+rVV10 of a compound of Sb, Te, Hg or Tl can be too wide as well as too narrow.", "With spin–orbit coupling a gap in r²SCAN+rVV10 is usually too narrow, so it needn't be nearer the real one than the gap without."], "caution": "Some of these results are doubtful; see the notes after them.", "values": {"barrier_eV": 0.18, "hops_calculated_in_DFT": [{"between": "form A and form B", "atoms_move_by_Å": [2.25, 1.52], "saddle_above_the_lowest_form_eV": 0.13}, {"between": "form B and form B", "length_Å": 1.54, "direction": "along ⟨221⟩", "saddle_above_the_lowest_form_eV": 0.16}, {"between": "form A and form B", "atoms_move_by_Å": [2.43, 1.52], "saddle_above_the_lowest_form_eV": 0.16}, {"between": "form A and form C", "atoms_move_by_Å": [1.84, 1.56, 1.52], "saddle_above_the_lowest_form_eV": 0.18}, {"between": "form A and form B", "atoms_move_by_Å": [2.0, 1.52], "saddle_above_the_lowest_form_eV": 0.29}, {"between": "form A and form A", "atoms_move_by_Å": [2.93, 1.63, 1.52], "saddle_above_the_lowest_form_eV": 0.3}], "energy_above_the_lowest_form_eV": {"form A": 0.0, "form C": 0.01, "form B": 0.07}, "neighbours_of_the_ion_that_moves_farthest": {"at_the_limiting_saddle": "3 Sb at 3.13 to 3.36 Å and 1 F at 3.60 Å", "nearest_other_atom_there": "Ba at 3.30 Å", "nearest_Sb_there_had_they_not_moved": "2.38 to 3.62 Å"}, "by_the_learned_potential_alone": {"barrier_without_size_correction_eV": null, "energies_along_the_limiting_hop_without_size_correction_eV": [0.0, 0.04, 0.17, 0.23, 0.22, 0.2, 0.19], "limiting_hop_bows_by_Å": 0.1}}, "structure": {"cell": {"a": 9.401, "c": 15.391}, "sites": [["Ba", "4c", 0, 0, 0], ["Ba", "16l", 0.1532, 0.6532, 0.1426], ["Sb", "4a", 0, 0, 0.25], ["Sb", "8h", 0.3488, 0.8488, 0], ["F", "4b", 0, 0.5, 0.25]], "relaxed_in": "r²SCAN+rVV10", "starting_structure": "a guess, made by putting other elements into another crystal's structure, and relaxing or resizing it with learned potentials"}, "ground_state": {"method": "r²SCAN+rVV10", "program": "dft", "energy_above_hull_meV_per_atom": 0, "magnetic_order": "none"}, "notes_on_the_results": {"notes": ["The supercell has 72 atoms and repeats every 13.3 Å, with the crystal's lattice held. The interstitial is made by adding Ba²⁺, against a uniform background charge, so no polaron goes with it. The lattice is r²SCAN+rVV10's, and HSE06's own could give another barrier. Nothing is added to HSE06 for the dispersion forces that the ground state's method has. The potential has no notion of charge, so its own energies may be those of another charge.", "In PET-MAD the perfect supercell is slightly unstable: relaxed from small random shifts, its atoms end up to 0.17 Å from their sites, and its energy falls by 0.8 meV per atom, or 0.06 eV in all. The hops are those of the distorted supercell, with one of each kind standing for the rest, though sites that should be alike differ by 0.02 eV.", "As the potential relaxes it in this supercell, without DFT, the interstitial can rest in several forms. Form A is a pair of Ba atoms 3.12 Å apart, in place of one on a site of Ba2. Form B, which is 0.11 eV higher, is at (0.14, 0.24, 0.22), with 1 F at 2.60 Å, 2 Sb at 3.27 to 3.33 Å and 3 Ba at 3.21 to 3.65 Å. Form C, which is 0.17 eV higher, is a pair of Ba atoms 3.08 Å apart, in place of one on a site of Ba1.", "The barrier isn't corrected for the strain between the defect and its periodic copies, which is often worth 0.1 eV. The potential's correction, from a cell of 288 atoms (24.3 Å), wasn't applied, since its energies shift there against each other by up to 0.47 eV, which is more than strain would explain, so the cell's size may matter more than usual. The potential's own barrier is about the same in both cells, at 0.23 and 0.27 eV.", "For comparison, r²SCAN+rVV10 by the DFT code puts the limiting saddle 0.22 eV above the same form of the interstitial, in the same supercell, where HSE06 has 0.18.", "On the interstitial as r²SCAN+rVV10 had relaxed it, HSE06 found forces of 0.05 eV/Å (rms), for which the change from relaxing, under 0.02 eV, was only estimated. On the saddle as r²SCAN+rVV10 had relaxed it, HSE06 found forces of 0.05 eV/Å (rms), and took 1 step, which moved atoms by up to 0.10 Å.", "Of 22 candidate hops, the potential has a finished band for 13. The search dropped 7 of the 22 beforehand, for lying over about 5 eV halfway or for sliding to another resting place. With no correction for the cell's size, it has the limiting hop's top at 0.23 eV. The lowest hop that this calculation left to the potential is one from form C to form C, in which the interstitial only turns in place, 2 atoms moving by 0.99 and 0.95 Å, with its top at 0.25 eV. Those with no finished band include one from form B to form B, of 2.15 Å, whose roughly relaxed middle lies at 0.30 eV.", "HSE06's barrier was sought only for the easiest path. In the semilocal functional, the easiest path takes 0.22 eV, and joining hops into one network in all three directions takes 0.22 eV, by a calculation that rests partly on structures which only the potential relaxed.", "The potential's own barrier has no value, since the interstitial's forms shift against each other by 0.43 eV between supercells of 72 and 288 atoms. Taken as they stand, its energies give 0.23 eV in this supercell."]}, "run_times": {"this_property": ["HSE06 single point (18 atoms, 2×2×2 k-mesh): 12 s on 16 vCPUs (AMD EPYC).", "HSE06 single point, 11 runs (73 atoms, 2 k-points, charged cell): 59 s to 3.3 min each on 32 vCPUs, summing to 22 min.", "r²SCAN+rVV10 single point (18 atoms, 2×2×2 k-mesh): 11 s on 4 vCPUs (AMD EPYC).", "r²SCAN+rVV10 single point, 18 runs (73 atoms, 2 k-points, charged cell): 15 to 50 s each on 16 vCPUs, summing to 6.6 min.", "The learned potential PET-MAD, relaxations and nudged elastic bands for an interstitial's hops, then single points of the smaller cell in PET-OMat (73 atoms, at least 13 paths, minima and saddles relaxed again with 289 atoms): 17 min on 16 vCPUs (AMD EPYC).", "The learned potential PET-MAD, finite-difference Hessian to precondition DFT's steps, 9 runs (73 atoms): 48 to 57 s each on 4 vCPUs (AMD EPYC), summing to 8.0 min.", "Together these used 19 vCPU-hours."]}}